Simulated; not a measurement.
{"material": "amorphous Ga₂O₃", "defect": "holes trapped by the film itself, singly and as a closed-shell pair", "method": "These results are calculated by density functional theory, in the hybrid HSE06 unless a key names another functional. The film is modelled by 6 periodic cells, with no surface, which were chosen from 8 for a low energy and a wide gap. First the learned potential PET-MAD-S 1.6 quenched them from the melt at about 50 K/ps, with springs to keep hot anions from pairing. r²SCAN then aged each by keeping whichever of over 100 local disturbances lowered it, and r²SCAN+rVV10 relaxed it to zero stress. Plain r²SCAN then relaxed its atoms once more. Each site is one cell, with the deepest trap that was found in it at each charge. A pair can lie elsewhere than a single carrier, or switch several bonds, so U needn't be one trap's. Our plane-wave PAW DFT code relaxed each charge at fixed volume and spin, first in r²SCAN (500 eV) from distorted starts and from the neighbouring charges' structures, and then in HSE06 (450 eV) from the best of those, at the k-point (¼, ¼, ¼), with Γ too for the band edges. Spin–orbit coupling and zero-point motion are left out. Charged cells have Kumagai and Oba's correction, and vertical levels that of Gake et al., both in our own code, with the film's dielectric constants from perturbation theory in r²SCAN, at Γ in one to three of its cells.", "known_error": "In our tests, mostly on vacancies, H and main-group guests in oxides and nitrides, a site's thermodynamic level in HSE06 moved by 0.05 eV in VASP at the same structures (root mean square), by 0.2 in a cell four times as large, and by 0.2 with 60% more starts, which moved a mean of six sites by 0.1. Most hardly moved, and a few by 1 eV or more. Those starts moved HSE06's vertical levels by 0.4 eV, and formation energies in both HSE06 and r²SCAN by 0.2, apart from two sites in Si₃N₄. Where we compared them, HSE06's gaps of such cells lay from about 1.5 eV under measured ones (SiO₂ and AlN) to about 1 over (Nb₂O₅), so whether a level near an edge is in a real film's gap isn't settled.", "check_against_measurements": "In HSE06, eleven vertical levels in amorphous oxides were 0.9 eV from measured absorption, photoemission and detrapping energies (root mean square), which misses our bar of 0.6, though an absorption also has the attraction that these leave out. The error in a change was 1.2 eV, against 2.1 for predicting none. HSE06's thermodynamic levels in two silicate glasses failed against redox potentials in melts: under 80% of pairs were in order, and changes were worse than predicting none. A melt compensates each charge and these cells don't, and the errors follow the defect's charge, by about 1 eV for each unit.", "definitions": "A level is the Fermi level at which two relaxed charges are equal in energy, whatever barrier lies between them. A vertical level keeps the atoms of its first charge, and has no attraction between electron and hole. Each method's edges are its own highest filled and lowest empty levels of the same cell with nothing added. They can be tail states, and they and the film's own traps can lie on the miscoordinated atoms that a fast quench leaves. U is the level at which a charge gains an electron less that at which it loses one. A carrier counts as spread if under about half of it lies in a sphere of 15 atoms' volume. So small a cell can't hold a shallow, hydrogen-like state. A state with no unpaired electron is spin-restricted. Each method has its own state of each charge, which is the lowest that it found, except that one with a spread carrier has to be 0.7 eV lower to count. Charges that weren't tried can be lower, as the film itself can trap further carriers. A bond is any contact within 0.45 Å of the covalent radii's sum that no third atom bridges at over 80°. An atom's spin or share is that in its Voronoi cell.", "charges_tried": ["+2", "+1", "0"], "site": "1 of 6", "the_host_cells_atoms_by_number_of_bonds_in_r2scan": {"Ga": {"4": 16, "5": 20, "6": 6}, "O": {"2": 1, "3": 50, "4": 12}}, "structure_before_relaxing_made_from_the_r2scan_host": {"lattice_angstrom": [[11.111, 0.098, 0.059], [0.102, 10.433, 0.263], [0.052, 0.265, 10.515]], "positions_angstrom": {"Ga1": [1.2, 8.9, 10.68], "Ga2": [6.72, 6.31, 1.29], "Ga3": [4.69, 10.46, 4.02], "Ga4": [2.4, 1.36, 5.32], "Ga5": [0.75, 6.71, 3.29], "Ga6": [3.93, 7.1, 3.35], "Ga7": [7.64, 6.76, 4.57], "Ga8": [7.87, 10.58, 6.47], "Ga9": [4.87, 10.24, 7.3], "Ga10": [8.64, 5.41, 9.49], "Ga11": [9.61, 8.95, 4.11], "Ga12": [8.02, 1.93, 9.23], "Ga13": [0.39, 2.63, 6.72], "Ga14": [7.77, 4.08, 3.4], "Ga15": [0.97, 6.97, 7.98], "Ga16": [3.79, 9.96, 0.9], "Ga17": [10.51, 0.43, 1.22], "Ga18": [8.23, 3.24, 6.55], "Ga19": [3.12, 8.26, 6.11], "Ga20": [4.16, 3.68, 3.56], "Ga21": [2.59, 4.76, 1.36], "Ga22": [6.22, 7.37, 7.66], "Ga23": [4.3, 7.14, -0.04], "Ga24": [2.93, 4.66, 9.01], "Ga25": [0.08, 9.61, 6.34], "Ga26": [8.02, 1.29, 3.11], "Ga27": [6.53, 9.09, 2.54], "Ga28": [5.93, 2.19, 5.08], "Ga29": [11.17, 5.56, 0.23], "Ga30": [2.01, 1.66, 2.13], "Ga31": [10.14, 5.52, 5.84], "Ga32": [9.03, 7.78, 7.33], "Ga33": [10.0, 10.26, 9.36], "Ga34": [2.04, 0.91, 8.44], "Ga35": [4.84, 1.81, 9.4], "Ga36": [6.63, 9.51, 9.96], "Ga37": [2.34, 5.07, 5.67], "Ga38": [6.11, 4.3, 9.17], "Ga39": [0.19, 2.93, 9.98], "Ga40": [1.76, 9.59, 3.54], "Ga41": [5.45, 4.99, 6.27], "Ga42": [9.3, 7.79, 1.32], "O43": [0.67, 5.65, 4.84], "O44": [8.42, 4.74, 5.06], "O45": [9.87, 1.63, 9.94], "O46": [1.35, 1.06, 3.73], "O47": [4.57, 8.45, 7.22], "O48": [9.44, 6.3, 0.33], "O49": [6.98, 5.29, 10.53], "O50": [6.32, 3.35, 6.48], "O51": [10.19, 9.11, 7.94], "O52": [9.38, 10.47, 2.79], "O53": [3.31, 0.21, 2.27], "O54": [7.96, 6.62, 8.27], "O55": [5.05, 6.97, 1.65], "O56": [0.92, 10.22, 9.39], "O57": [5.86, 0.36, 5.68], "O58": [6.41, 2.52, 10.02], "O59": [6.35, 0.44, 2.95], "O60": [6.27, 6.57, 5.77], "O61": [1.62, 4.32, 10.32], "O62": [8.36, 1.51, 7.41], "O63": [7.78, 8.47, 3.81], "O64": [10.22, 7.58, 2.89], "O65": [8.16, 10.44, 9.82], "O66": [10.25, 4.5, 9.85], "O67": [0.38, 8.89, 4.62], "O68": [3.64, 5.74, 10.38], "O69": [8.52, 2.85, 2.34], "O70": [0.92, 5.52, 1.83], "O71": [4.03, 4.3, 5.38], "O72": [4.33, 3.49, 8.84], "O73": [3.28, 6.74, 5.17], "O74": [3.1, 8.75, 10.64], "O75": [2.18, 5.53, 7.55], "O76": [7.44, 8.9, 7.27], "O77": [5.54, 0.32, 8.58], "O78": [3.28, 0.93, 7.07], "O79": [2.23, 7.81, 2.95], "O80": [1.09, 9.78, 1.73], "O81": [7.93, 3.86, 8.5], "O82": [5.6, 9.77, 0.94], "O83": [10.49, 6.39, 7.51], "O84": [9.42, 10.05, 5.62], "O85": [0.97, 7.19, 9.83], "O86": [3.13, 3.08, 2.04], "O87": [3.21, 1.14, 9.99], "O88": [0.48, 1.89, 1.13], "O89": [9.24, 7.21, 5.5], "O90": [3.11, 9.82, 5.07], "O91": [5.81, 7.92, 9.49], "O92": [5.99, 3.47, 3.66], "O93": [4.11, 1.82, 4.41], "O94": [7.49, 8.07, 1.14], "O95": [7.46, 5.83, 2.9], "O96": [3.5, 5.32, 2.93], "O97": [1.15, 2.55, 8.43], "O98": [0.75, 0.82, 6.42], "O99": [10.28, 9.09, 0.47], "O100": [5.37, 5.64, 8.01], "O101": [1.76, 3.19, 5.65], "O102": [7.83, 1.84, 4.92], "O103": [1.56, 8.43, 7.06], "O104": [5.03, 8.63, 3.61], "O105": [10.06, 3.75, 6.6]}}, "gap_in_hse06_ev": 3.86, "gap_in_r2scan_ev": 2.68, "levels": [{"charges": "+2/+1", "above_valence_edge_in_hse06_ev": 1.04, "below_conduction_edge_in_hse06_ev": 2.83, "above_valence_edge_in_r2scan_ev": -0.07}, {"charges": "+1/0", "above_valence_edge_in_hse06_ev": 1.2, "below_conduction_edge_in_hse06_ev": 2.66, "above_valence_edge_in_r2scan_ev": 0.38}, {"charges": "+2/0", "above_valence_edge_in_hse06_ev": 1.12, "below_conduction_edge_in_hse06_ev": 2.74, "above_valence_edge_in_r2scan_ev": 0.16}], "vertical_levels": [{"from_charge": "+1", "to_charge": "0", "above_valence_edge_in_hse06_ev": 2.98, "below_conduction_edge_in_hse06_ev": 0.89}], "u_by_charge_in_hse06_ev": {"+1": 0.16}, "states_in_hse06": [{"charge": "+2", "unpaired_electrons": 0, "carriers": "bound", "lowest_of_the_charges_tried_at_fermi_levels": "below 1.04 eV", "correction_included_in_hse06_ev": 0.6, "new_bonds_between_anions": ["O54–O83 at 1.44 Å"], "trapped_pairs": [{"what": "two holes, in a new bond", "mainly_on": [{"atom": "O54", "bonds": "O at 1.44, Ga at 1.97, Ga at 1.97 Å"}, {"atom": "O83", "bonds": "O at 1.44, Ga at 1.91, Ga at 2.08 Å"}]}], "other_minima": [{"uncorrected_energy_over_this_in_hse06_ev": 0.26, "unpaired_electrons": 0}], "unpaired_electrons_tried_in_either_method": [0], "starts": {"HSE06": 2, "r²SCAN": 25}, "largest_force_ev_per_angstrom": 0.032, "relaxed_positions_of_atoms_that_moved_over_0.15_angstrom": {"Ga8": [7.82, 10.75, 6.43], "Ga10": [8.74, 5.3, 9.61], "Ga22": [5.92, 7.47, 7.53], "Ga31": [10.1, 5.42, 5.71], "Ga32": [8.92, 8.13, 7.05], "O47": [4.42, 8.54, 7.21], "O48": [9.46, 6.19, 0.47], "O49": [7.02, 5.42, 10.4], "O54": [9.25, 6.54, 8.17], "O67": [0.28, 9.02, 4.63], "O76": [7.27, 8.76, 7.43], "O81": [7.96, 4.0, 8.44], "O83": [10.52, 6.13, 7.61], "O84": [9.23, 9.75, 5.8]}}, {"charge": "+1", "unpaired_electrons": 1, "carriers": "bound", "lowest_of_the_charges_tried_at_fermi_levels": "above 1.04 eV and below 1.20 eV", "correction_included_in_hse06_ev": 0.11, "atoms_with_most_spin": [{"atom": "O69", "spin": 0.76, "bonds": "Ga at 1.86, Ga at 1.96 Å"}, {"atom": "O102", "spin": 0.23, "bonds": "Ga at 1.94, Ga at 2.01, Ga at 2.02, Ga at 2.10 Å"}], "other_minima": [{"uncorrected_energy_over_this_in_hse06_ev": 0.06, "unpaired_electrons": 1}, {"uncorrected_energy_over_this_in_hse06_ev": 0.55, "unpaired_electrons": 1}, {"uncorrected_energy_over_this_in_hse06_ev": 0.6, "unpaired_electrons": 1}, {"uncorrected_energy_over_this_in_hse06_ev": 0.68, "unpaired_electrons": 1}], "unpaired_electrons_tried_in_either_method": [1], "starts": {"HSE06": 6, "r²SCAN": 10}, "largest_force_ev_per_angstrom": 0.022, "relaxed_positions_of_atoms_that_moved_over_0.15_angstrom": {"Ga8": [7.85, 10.51, 6.66], "Ga14": [7.72, 3.99, 3.57], "Ga25": [0.34, 9.58, 6.43], "Ga26": [8.13, 0.96, 3.46], "O44": [8.46, 4.93, 5.11], "O51": [10.07, 9.35, 7.68], "O52": [9.33, 10.32, 2.63], "O57": [5.99, 0.56, 5.82], "O63": [7.76, 8.31, 3.69], "O67": [0.24, 9.04, 4.69], "O69": [8.66, 2.67, 2.66], "O84": [8.91, 10.35, 5.18], "O102": [7.87, 2.36, 4.77]}}, {"charge": "0", "unpaired_electrons": 0, "lowest_of_the_charges_tried_at_fermi_levels": "above 1.20 eV", "other_minima": [{"uncorrected_energy_over_this_in_hse06_ev": 0.09, "unpaired_electrons": 0}], "unpaired_electrons_tried_in_either_method": [0], "starts": {"HSE06": 2, "r²SCAN": 4}, "largest_force_ev_per_angstrom": 0.018}]}